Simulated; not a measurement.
{"formula": "NbCr2P", "space_group": "Cmcm", "property": "magnetic ground state among collinear orders", "method": {"name": "r²SCAN", "program": "dft", "known_error": "On metals of V to Ni other than oxides and halides in our tests, it told rightly whether a magnet has a net moment or is an antiferromagnet in 82 of 96, made strong magnets' net moments 14% too large on average, and gave moments to 13 of 22 that have no magnetic order. Its competing phases and elements may have used any of our builds. Put on one zero, their energies agreed within 0.13 meV per atom in nine of ten, but about one magnetic run in fifty ended in another state."}, "notes": ["The moments are spins alone, and a site's is that within a sphere whose radius is about 0.4 of its atom's shortest bond.", "r²SCAN puts the magnetic metals Cr, Fe and Co too low in energy beside many of their compounds, so one that has been made can seem unstable, most of all where that element is among its competing phases.", "Plain r²SCAN's moments in the antiferromagnetic metals that we tested were about right where the measured ones are large, but 1 to 2 μB too high where those are about 2 μB or less. Plain r²SCAN also gives moments, small or large, to many metals that have no magnetic order."], "caution": "Some of these results are doubtful; see the notes after them.", "structure": {"cell": {"a": 3.525, "b": 9.002, "c": 6.99}, "sites": [["Nb", "4c", 0, 0.0539, 0.25], ["Cr", "8f", 0, 0.3585, 0.0557], ["P", "4c", 0, 0.7643, 0.25]], "relaxed_in": "r²SCAN", "starting_structure": "a calculated one from the Alexandria database"}, "values": {"magnetic_order": "antiferromagnetic", "kind_of_order_is_decided_in_this_method": true, "net_moment_μB_per_formula_unit": 0.0, "site_moments_μB": {"Cr": [2.26, -2.26]}, "list_of_orders": [{"order": "the ground state's order (spins opposed in all of the Cr–Cr pairs at 2.66 Å, all at 2.72 Å and all at 2.74 Å)", "energy_meV_per_magnetic_atom": -119}, {"order": "spins opposed in all of the Cr–Cr pairs at 2.66 Å, none at 2.72 Å and all at 2.74 Å", "energy_meV_per_magnetic_atom": -100}, {"order": "spins opposed in none of the Cr–Cr pairs at 2.66 Å, none at 2.72 Å and all at 2.74 Å", "energy_meV_per_magnetic_atom": -87}, {"order": "spins opposed in none of the Cr–Cr pairs at 2.66 Å, all at 2.72 Å and all at 2.74 Å", "energy_meV_per_magnetic_atom": -74}, {"order": "parallel spins (1.8 μB on Cr)", "energy_meV_per_magnetic_atom": 0}]}, "ground_state": {"method": "r²SCAN", "program": "dft", "energy_above_hull_meV_per_atom": 162}, "notes_on_the_results": {"notes": ["By their coarse meshes of k-points, the list's energies can be several meV off.", "Spins are opposed in all of the Cr–Cr pairs at 2.66 Å and in all at 2.72 Å.", "This is the lowest state found from 33 collinear starts. The list's distances and energies, per Cr, are from rougher runs with fewer k-points, on one structure close to the final one. With the two compared states relaxed and with the full k-points, this state lies 92 meV per Cr below parallel spins. The list leaves out further states, from −9.1 up."]}}